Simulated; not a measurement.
{"formula": "Ca3Ir(CN)3", "space_group": "P6_3/m", "property": "Mössbauer parameters", "of": {"nucleus": "193Ir"}, "method": {"name": "r²SCAN", "program": "dft", "known_error": "These runs use's own PAW data, which differ from the ground state's."}, "notes": ["Spin–orbit coupling is left out, which can move the gradients at and beside Ir. In our tests it moved some heavy elements' by next to nothing, and Bi's in Bi₂Se₃ by over half."], "values": {"sites": {"Ir": {"isomer_shift_mm_per_s": 0.71, "quadrupole_splitting_mm_per_s": 4.46, "Vzz_1e21_V_per_m2": 28.9, "asymmetry": 0, "Vzz_axis": "along c"}}}, "structure": {"cell": {"a": 8.564, "c": 5.067}, "sites": [["Ca", "6h", 0.3566, 0.0626, 0.25], ["Ir", "2c", "1/3", "2/3", 0.25], ["C", "6h", 0.1353, 0.7044, 0.25], ["N", "6h", 0.0185, 0.748, 0.25]], "relaxed_in": "r²SCAN", "starting_structure": "a guess, made by putting other elements into a known structure and scaling its cell"}, "ground_state": {"method": "r²SCAN", "program": "dft", "energy_above_hull_meV_per_atom": 13, "magnetic_order": "none"}, "notes_on_the_results": {"notes": ["The parameters are for atoms at rest. Velocities are for the γ ray of 73 keV. The splitting has the sign of eQVzz, for the ground level's tabulated quadrupole moment Q of +751 mb (Stone, IAEA, INDC(NDS)-0833, 2021).", "By Löwdin's projections in the DFT code, Ir's d orbitals hold 7.70 electrons, and dxy + dx²−y² − (dxz + dyz)/2 − dz² is −0.43, with z along the axis of Vzz. These counts move charge from anions to cations, so they compare only between sites with like neighbours, and to about 0.03 electron. A positive imbalance makes Vzz more positive, but uneven p orbitals, which aren't counted, often outweigh it.", "The isomer shift is against Ir metal, from the density at the nucleus by a straight line that is fitted to the measured shifts of 7 sites. So few sites make the known error itself unsure, and five of them are complex ions, which we calculated in salts of our own choice.", "The remaining notes are on the crystal's structure and ground state.", "At its size, the gap in r²SCAN is typically 20 to 40% too narrow, by our tests, and can be under half the real one."]}, "run_times": {"this_property": ["r²SCAN single point with electric field gradients (20 atoms, 200 k-points): 32 s on 4 vCPUs (Intel Xeon).", "r²SCAN single point (20 atoms, 200 k-points): 26 s on 4 vCPUs (AMD EPYC).", "Together these used 3.9 vCPU-minutes."]}}